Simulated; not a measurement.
{"subject": "A step of wet etching: the Ga–As bond of GaCl₂(H₂O)–AsH₂, attacked in water by H₃O⁺ (hydrolysis), with 3 further water molecules", "context": "The cluster is a free molecule that stands for one site of GaAs, with no lattice to hold it. A metal starts with at most four neighbours here, fewer than it has in many solids, and so may react far more easily than its film. Its levels include its uptake of water, which is taken to be fast, so they aren't like for like with a nonmetal's. It can take up only the case's own few waters, which it shares with any second metal, so it may still have too few. The etchant is met in acid baths. Clusters and etchants are crossed systematically, so this needn't be a workable etch, and one step's rate isn't a film's etch rate.", "cluster_smiles": "[OH2]->[Ga:1]([Cl])([Cl])[AsH2:2]", "etchant_smiles": "[OH3+:3]", "numbered_atoms": "1 is the centre, 2 leaves it, and 3 or an atom like it attacks. Protons on N, O, S and halogens are free to move, so the names are of the starting forms.", "total_charge": 1, "method": {"search": "A learned potential (OrbMol-v2), with a correction for the solvent that we fitted to DFT, searched at random for the complexes, intermediates and saddles, with protons passing directly or by way of the other molecules. It kept only paths on which the named etchant breaks the named bond, though a water may bind the centre too, and which leave the cluster's other bonds whole. So an attack by another of the molecules, on another bond or on a capping group may be faster. Most of that search ran on a quicker network that we taught to copy the potential, which then refined the lowest. A second search tried more of the waters on each metal, and other ways of sharing them and their protons, at the minima and saddles of the likelier paths, and a third did so again at those that then seemed to decide the barrier. DFT converged those that seemed clearly lower, and ωB97M-V chose among them. B3LYP-D4 binds each of a metal's ligands about 10 kJ/mol more weakly than ωB97M-V. That, and its liking for H₃O⁺, were then allowed for in choosing those forms, the paths and the side wells. All structures are closed shells, so no path by way of radicals, or of the solid's own electrons and holes, was searched.", "structures_and_vibrations": "B3LYP-D4 in PySCF, in a C-PCM continuum of water with SMD's radii (but at least 2 Å for metals), then converged the lowest candidates, followed each saddle downhill to both its ends by relaxations in short steps, and gave the vibrations, by differences of its forces. Its basis is def2-SVP on H to F, and def2-TZVP on heavier atoms without the main groups' f functions, with diffuse functions on N, chalcogens and halogens. Every structure, vibration and energy here is from DFT or beyond. ", "energies": "Final energies are single points by PySCF, in the def2-TZVPD basis with density fitting, in SMD's continuum of water at 25 °C, with SMD18's radii for Br and I and at least 2 Å for each metal. Elements past Kr have def2's scalar-relativistic core potentials, and there is no other relativity, no spin–orbit coupling and no counterpoise correction. The second continuum is C-PCM, with 1.2 times the van der Waals radii (1.32 Å for H, and at least 2.4 Å for metals) and no surface tensions. The values in a vacuum are on the same structures. There most ions with two or more negative charges don't bind their last electrons, which only the basis holds in. CCSD(T) is a composite estimate of its basis limit in a vacuum, with ωB97M-V's solvation energy added: Hartree–Fock in quadruple zeta, MP2's correlation extrapolated from triple and quadruple zeta (both by PySCF), and Psi4's DLPNO-CCSD(T) less its local MP2 in triple zeta, with its normal cut-offs, but for a tight one on pairs and looser ones on triples. The bases are jun-cc-pV(n+d)Z for H, B to F and Al to Cl, cc-pwCVnZ for the d block, and aug-cc-pwCVnZ less its highest diffuse shell for the heavier p block, with core potentials from Cu on. The d block's outer cores and the heavier p block's d shells are correlated, and other cores are frozen. On 14 small reactions of ours, the local approximation was 0.014 eV (0.6% of their mean size) from canonical CCSD(T) on average, and at most 0.04 eV (3%), and bound every complex a little too weakly.", "charges_and_bond_orders": "Charges, Wiberg's bond orders (both in intrinsic atomic orbitals) and frontier levels are ωB97M-V's in SMD. Atoms are numbered by their lines in that point's own structure, and angles are in degrees.", "free_energies": "A free energy adds to each method's energy the zero-point and thermal terms of a rigid rotor and harmonic oscillator, with Grimme's free-rotor entropy for soft modes, at 1 mol/L. Each state is the lowest arrangement that was found for it, with no symmetry number or entropy of conformers, so values are for one bond. Changes of conformer and of hydrogen bonds, the moves of protons away from an intermediate's centre or within the reactants' and products' complexes, and a metal's uptake of water are all taken to be fast.", "barriers_and_rates": "The barrier is the largest rise in free energy along the path, from the separate reactants, their complex, or any intermediate that is reached before that rise's top. B3LYP-D4, with estimated thermal terms, judges which minima off the path are so reached. But where such a minimum seemed deep enough to raise the barrier, and its way in lay within about 30 kJ/mol of that top, ωB97M-V at 25 °C settles it for all methods. Every method's barrier is along the path that is lowest by ωB97M-V, which needn't be its own lowest. Rates are Eyring's, with no tunnelling or recrossing. The continuum is that of pure water at 25 °C at every temperature, which is a rough stand-in for a hot or concentrated bath, and its own entropy is counted in the energy. Bringing molecules together costs a gas's entropy here, so a barrier from the separate reactants probably grows too fast with temperature, by roughly 15 kJ/mol in 100 K, and these rates give no reliable activation energy."}, "known_errors": "These calculations missed their check against measurements, in every method. On 31 measured rates of molecules in water, ωB97M-V's barriers are 13 kJ/mol (17%) off on average, which is over a hundredfold in rate. It orders 49 of 53 clearly different pairs of molecules' rates rightly, but its differences are about as far off as the measured ones are large. Against 19 etch rates of Si, Ge and their compounds, each taken as one site's barrier, it's 27 kJ/mol (30%) off, and orders only 16 of 21 clear pairs rightly, so it doesn't predict selectivities. Its 22 activation energies are 30 kJ/mol (51%) too low on average. No molecule tested an oxidation, fluoride's attack on Si, or any bond of Si or Ge but Si–O, and nothing tested HfO₂, ZrO₂, a low-k film or any III–V compound but AlN. For metals, ωB97M-V's barriers are 15 kJ/mol (29%) too low on average for eight exchanges on dissolved Al and Ga. Against nine etch rates of metals' oxides they are 44 (54%) too low, and order only 8 of 14 clear pairs rightly. Water's own path also runs in such a bath, so a barrier above water's doesn't mean that this etchant slows the step. In our own tests, three new searches in place of the one, with an earlier and less thorough way of following them up, moved 102 barriers by 4 kJ/mol (6%) on average, 13 of them by over 10, and by at most 26. Converging and vibrating the structures again in a triple-zeta basis on every atom moved 21 smaller cases' barriers by 1.2 kJ/mol (1.4%) on average, and by at most 4. The forces leave out the grid's response. Adding it, on a finer grid, moved 34 structures' free energies by 0.3 kJ/mol on average (0.4% of a typical barrier), and by at most 3.", "separate_reactants": {"about": "The zero of every level is the cluster alone at 1 mol/L, and the etchant together with its waters at 1 mol/L, each in the continuum. Its metal has taken up no more water there, so the other levels include any that it then binds.", "cluster": {"centre": "Ga2", "centre's_charge": 0.76, "centre's_neighbours": [{"atoms": "Ga2–As5", "group": "AsH₂, which leaves", "length_ang": 2.421, "bond_order": 0.99, "charge": -0.07}, {"atoms": "Ga2–O1", "group": "OH₂", "length_ang": 2.053, "bond_order": 0.36, "charge": -0.67, "hydrogen_bonds_accepted": 0, "angle_from_the_leaving_atom": 109}, {"atoms": "Ga2–Cl3", "group": "Cl", "length_ang": 2.235, "bond_order": 0.81, "charge": -0.44, "hydrogen_bonds_accepted": 0, "angle_from_the_leaving_atom": 119}, {"atoms": "Ga2–Cl4", "group": "Cl", "length_ang": 2.241, "bond_order": 0.8, "charge": -0.45, "hydrogen_bonds_accepted": 0, "angle_from_the_leaving_atom": 119}], "highest_filled_eV": -9.093, "lowest_empty_eV": 0.438}, "etchant_with_its_waters": {"molecules": "H₃O⁺ + 3 H₂O", "highest_filled_eV": -12.24, "imaginary_modes_counted_as_real_per_cm": ["30i"]}}, "mechanism": "hydrolysis, in which the metal's uptake of water isn't counted as a step of its own", "lowest_path_found": [{"point": "the reactants' complex", "molecules": "AsGaH₄OCl₂ + H₃O⁺ + 3 H₂O", "free_energy_at_25_C_kJ_per_mol": {"ωB97M-V": 27.1, "PBE0-D3(BJ)": 20.2, "r²SCAN-D4": 21.8, "LC-ωPBE-D3(BJ)": 26.5, "ωB97M-V in C-PCM": 41.5}, "energy_without_thermal_terms_by_ωB97M-V_kJ_per_mol": -46.3, "centre": "Ga2", "centre's_charge": 0.75, "centre's_neighbours": [{"atoms": "Ga2–As5", "group": "AsH₂, which leaves", "length_ang": 2.425, "bond_order": 0.98, "charge": -0.09}, {"atoms": "Ga2–O1", "group": "OH₂", "length_ang": 1.999, "bond_order": 0.41, "charge": -0.69, "hydrogen_bonds_accepted": 0, "angle_from_the_leaving_atom": 108}, {"atoms": "Ga2–Cl3", "group": "Cl", "length_ang": 2.239, "bond_order": 0.81, "charge": -0.44, "hydrogen_bonds_accepted": 0, "angle_from_the_leaving_atom": 123}, {"atoms": "Ga2–Cl4", "group": "Cl", "length_ang": 2.268, "bond_order": 0.75, "charge": -0.44, "hydrogen_bonds_accepted": 1, "angle_from_the_leaving_atom": 116}], "imaginary_modes_counted_as_real_per_cm": ["47i"]}, {"point": "saddle 1", "what": "Between the two ends of its descents, H19 moves from O8 to As5.", "unstable_mode_per_cm": "958i", "that_mode_mostly_changes": ["O8–H19", "As5–H19"], "free_energy_at_25_C_kJ_per_mol": {"ωB97M-V": 66.6, "PBE0-D3(BJ)": 50.5, "r²SCAN-D4": 49.8, "LC-ωPBE-D3(BJ)": 51.1, "ωB97M-V in C-PCM": 75.8}, "energy_without_thermal_terms_by_ωB97M-V_kJ_per_mol": 7.8, "centre": "Ga2", "centre's_charge": 0.83, "centre's_neighbours": [{"atoms": "Ga2–As5", "group": "AsH₃, which leaves", "length_ang": 2.431, "bond_order": 0.83, "charge": 0.18}, {"atoms": "Ga2–Cl3", "group": "Cl", "length_ang": 2.218, "bond_order": 0.83, "charge": -0.42, "hydrogen_bonds_accepted": 0, "angle_from_the_leaving_atom": 115}, {"atoms": "Ga2–Cl4", "group": "Cl", "length_ang": 2.218, "bond_order": 0.83, "charge": -0.42, "hydrogen_bonds_accepted": 0, "angle_from_the_leaving_atom": 115}, {"atoms": "Ga2–O7", "group": "OH₂", "length_ang": 1.952, "bond_order": 0.45, "charge": -0.72, "hydrogen_bonds_accepted": 0, "angle_from_the_leaving_atom": 109}], "other_changing_bonds": [{"atoms": "As5–H19", "length_ang": 1.688, "bond_order": 0.63}, {"atoms": "O8–H19", "length_ang": 1.352, "bond_order": 0.3}]}, {"point": "intermediate 1", "what": "an intermediate with the bond whole, and no new group other than water on the metal", "molecules": "AsGaH₉O₃Cl₂⁺ + 2 H₂O", "free_energy_at_25_C_kJ_per_mol": {"ωB97M-V": 25.4, "PBE0-D3(BJ)": 38.3, "r²SCAN-D4": 27.5, "LC-ωPBE-D3(BJ)": 22.2, "ωB97M-V in C-PCM": 28.0}, "energy_without_thermal_terms_by_ωB97M-V_kJ_per_mol": -40.9, "centre": "Ga2", "centre's_charge": 0.87, "centre's_neighbours": [{"atoms": "Ga2–As5", "group": "AsH₃, which leaves", "length_ang": 2.59, "bond_order": 0.6, "charge": 0.37}, {"atoms": "Ga2–O1", "group": "OH₂", "length_ang": 2.129, "bond_order": 0.32, "charge": -0.7, "hydrogen_bonds_accepted": 0, "angle_from_the_leaving_atom": 89}, {"atoms": "Ga2–Cl3", "group": "Cl", "length_ang": 2.299, "bond_order": 0.71, "charge": -0.49, "hydrogen_bonds_accepted": 0, "angle_from_the_leaving_atom": 96}, {"atoms": "Ga2–Cl4", "group": "Cl", "length_ang": 2.314, "bond_order": 0.69, "charge": -0.5, "hydrogen_bonds_accepted": 0, "angle_from_the_leaving_atom": 94}, {"atoms": "Ga2–O6", "group": "OH₂", "length_ang": 2.09, "bond_order": 0.35, "charge": -0.7, "hydrogen_bonds_accepted": 0, "angle_from_the_leaving_atom": 87}, {"atoms": "Ga2–O9", "group": "OH₂", "length_ang": 2.076, "bond_order": 0.35, "charge": -0.68, "hydrogen_bonds_accepted": 0, "angle_from_the_leaving_atom": 171}]}, {"point": "saddle 2", "what": "Between the two ends of its descents, Ga2–As5 breaks.", "unstable_mode_per_cm": "68i", "that_mode_mostly_changes": ["Ga2–As5"], "free_energy_at_25_C_kJ_per_mol": {"ωB97M-V": 27.6, "PBE0-D3(BJ)": 33.8, "r²SCAN-D4": 27.1, "LC-ωPBE-D3(BJ)": 22.8, "ωB97M-V in C-PCM": 31.8}, "energy_without_thermal_terms_by_ωB97M-V_kJ_per_mol": -25.3, "centre": "Ga2", "centre's_charge": 1.01, "centre's_neighbours": [{"atoms": "Ga2–As5", "group": "AsH₃, which leaves", "length_ang": 3.179, "bond_order": 0.24, "charge": 0.19}, {"atoms": "Ga2–O1", "group": "OH₂", "length_ang": 1.953, "bond_order": 0.45, "charge": -0.71, "hydrogen_bonds_accepted": 0, "angle_from_the_leaving_atom": 173}, {"atoms": "Ga2–Cl3", "group": "Cl", "length_ang": 2.19, "bond_order": 0.86, "charge": -0.39, "hydrogen_bonds_accepted": 0, "angle_from_the_leaving_atom": 83}, {"atoms": "Ga2–Cl4", "group": "Cl", "length_ang": 2.191, "bond_order": 0.86, "charge": -0.39, "hydrogen_bonds_accepted": 0, "angle_from_the_leaving_atom": 83}, {"atoms": "Ga2–O6", "group": "OH₂", "length_ang": 1.926, "bond_order": 0.47, "charge": -0.7, "hydrogen_bonds_accepted": 0, "angle_from_the_leaving_atom": 80}]}, {"point": "the products' complex", "molecules": "GaH₄O₂Cl₂⁺ + AsH₃ + 3 H₂O", "free_energy_at_25_C_kJ_per_mol": {"ωB97M-V": 19.0, "PBE0-D3(BJ)": 20.3, "r²SCAN-D4": 15.5, "LC-ωPBE-D3(BJ)": 11.8, "ωB97M-V in C-PCM": 28.4}, "energy_without_thermal_terms_by_ωB97M-V_kJ_per_mol": -35.7, "centre": "Ga2", "centre's_charge": 1.1, "centre's_neighbours": [{"atoms": "Ga2–As5", "group": "AsH₃, which leaves", "length_ang": 4.371, "bond_order": 0, "charge": 0.14}, {"atoms": "Ga2–O1", "group": "OH₂", "length_ang": 1.916, "bond_order": 0.48, "charge": -0.7, "hydrogen_bonds_accepted": 0}, {"atoms": "Ga2–Cl3", "group": "Cl", "length_ang": 2.175, "bond_order": 0.9, "charge": -0.38, "hydrogen_bonds_accepted": 0}, {"atoms": "Ga2–Cl4", "group": "Cl", "length_ang": 2.179, "bond_order": 0.89, "charge": -0.39, "hydrogen_bonds_accepted": 0}, {"atoms": "Ga2–O9", "group": "OH₂", "length_ang": 1.909, "bond_order": 0.49, "charge": -0.71, "hydrogen_bonds_accepted": 0}]}], "barrier": {"at_25_C_kJ_per_mol": {"ωB97M-V": 66.6, "PBE0-D3(BJ)": 50.5, "r²SCAN-D4": 49.8, "LC-ωPBE-D3(BJ)": 51.1, "ωB97M-V in C-PCM": 75.8}, "range_over_the_methods_kJ_per_mol": 26.0, "that_range_as_percent_of_ωB97M-V's_barrier": 39, "by_ωB97M-V_it_runs": "from the separate reactants to saddle 1", "its_parts_by_ωB97M-V_kJ_per_mol": {"energy_in_a_vacuum": 5.4, "the_continuum": 2.4, "zero_point_energy": -1.0, "thermal_enthalpy": -4.1, "minus_T_times_entropy": 63.9}, "the_same_rise_by_the_structures'_B3LYP-D4_kJ_per_mol": 50.8}, "rates": [{"celsius": 25, "barrier_by_ωB97M-V_kJ_per_mol": 66.6, "log10_of_the_rate_per_second_with_1_mol_per_L_of_etchant": {"ωB97M-V": 1.1, "PBE0-D3(BJ)": 3.9, "r²SCAN-D4": 4.1, "LC-ωPBE-D3(BJ)": 3.8, "ωB97M-V in C-PCM": -0.5}}, {"celsius": 80, "barrier_by_ωB97M-V_kJ_per_mol": 78.3, "log10_of_the_rate_per_second_with_1_mol_per_L_of_etchant": {"ωB97M-V": 1.3, "PBE0-D3(BJ)": 3.7, "r²SCAN-D4": 3.8, "LC-ωPBE-D3(BJ)": 3.6, "ωB97M-V in C-PCM": -0.1}}, {"celsius": 160, "barrier_by_ωB97M-V_kJ_per_mol": 95.0, "log10_of_the_rate_per_second_with_1_mol_per_L_of_etchant": {"ωB97M-V": 1.5, "PBE0-D3(BJ)": 3.4, "r²SCAN-D4": 3.5, "LC-ωPBE-D3(BJ)": 3.4, "ωB97M-V in C-PCM": 0.4}}], "net_reaction": {"about": "That bond's reaction with the neutral reagent, between separate molecules in the continuum with no explicit water, each at 1 mol/L but for water, which is pure. Against eight measured equilibria, ωB97M-V's net reactions are 28 kJ/mol (109%) too favourable for the four in which HF replaces a borate's OH, and 6 (47%) off on average for the rest.", "smiles": "O + [OH2]->[Ga]([Cl])([Cl])[AsH2] >> [AsH3] + [OH][Ga](<-[OH2])([Cl])[Cl]", "free_energy_at_25_C_kJ_per_mol": {"ωB97M-V": 2.8, "PBE0-D3(BJ)": 12.9, "r²SCAN-D4": 1.2, "LC-ωPBE-D3(BJ)": 1.4, "CCSD(T)": 4.1, "ωB97M-V in C-PCM": 1.1}, "energy_without_thermal_terms_by_ωB97M-V_kJ_per_mol": 22.3}, "starts_in_the_search": 10900, "series": ["GaCl₂(H₂O) bound to an element of group V, in which what changes is the group that leaves", "GaCl₂(H₂O)–AsH₂ with each etchant"], "structures_ang": {"the separate cluster": ["O -0.804 1.261 0.125", "Ga 0.120 -0.333 -0.781", "Cl -1.582 -0.985 -2.074", "Cl 1.599 0.726 -2.089", "As 0.951 -1.825 0.935", "H -1.007 2.040 -0.424", "H -0.329 1.594 0.908", "H -0.405 -1.832 1.637", "H 1.458 -0.647 1.764"], "the reactants' complex": ["O 0.459 0.243 -1.581", "Ga 0.543 1.947 -0.541", "Cl 1.094 3.390 -2.161", "Cl -1.657 2.312 -0.130", "As 1.928 1.581 1.416", "O -0.997 -1.845 0.651", "O -1.968 -0.944 -1.628", "O -1.304 0.092 2.267", "O 1.534 -1.699 -0.032", "H -0.456 -0.122 -1.719", "H 0.955 -0.479 -1.109", "H 3.206 1.568 0.582", "H 2.035 3.076 1.702", "H -1.449 -1.559 -0.205", "H -0.008 -1.877 0.442", "H -1.129 -1.070 1.333", "H -2.751 -0.373 -1.558", "H -2.174 -1.593 -2.321", "H -1.534 0.845 1.685", "H -0.425 0.323 2.617", "H 2.107 -1.331 0.662", "H 1.992 -2.486 -0.370"], "saddle 1": ["O -1.217 1.940 0.770", "Ga -1.904 -1.560 -0.477", "Cl -4.039 -1.380 0.099", "Cl -1.690 -2.820 -2.290", "As -0.371 -2.074 1.338", "O 0.945 0.466 -2.168", "O -1.503 0.227 -1.150", "O 1.936 -0.190 1.947", "O 1.469 1.765 0.217", "H -0.242 2.052 0.665", "H -1.600 2.815 0.607", "H 0.087 -3.481 1.076", "H -1.246 -2.286 2.543", "H 1.835 0.565 1.292", "H 1.414 -0.375 -2.297", "H 1.021 0.935 -3.015", "H -0.610 0.287 -1.602", "H -1.473 0.927 -0.409", "H 0.922 -1.042 1.674", "H 2.761 -0.648 1.711", "H 1.404 1.376 -0.687", "H 2.099 2.500 0.155"], "intermediate 1": ["O -0.265 1.097 1.326", "Ga 0.650 0.942 -0.590", "Cl 1.727 0.481 -2.568", "Cl 1.277 3.152 -0.315", "As -1.627 1.549 -1.664", "O -0.049 -1.027 -0.520", "O -2.122 -0.856 1.246", "O 2.198 -2.384 0.245", "O 2.296 0.298 0.500", "H -2.249 -1.466 1.991", "H -0.583 1.997 1.504", "H -2.467 0.427 -2.209", "H -1.568 2.470 -2.849", "H 2.233 -2.956 1.028", "H -2.622 2.261 -0.791", "H -0.822 -1.153 0.083", "H -3.010 -0.681 0.894", "H 2.237 0.546 1.438", "H 0.641 -1.682 -0.255", "H 2.755 -2.816 -0.422", "H -1.041 0.490 1.440", "H 2.413 -0.689 0.487"], "saddle 2": ["O -0.939 -1.421 0.189", "Ga 0.124 -0.159 1.235", "Cl 1.319 -1.568 2.411", "Cl -1.478 1.031 2.140", "As 2.009 1.995 2.616", "O 1.016 0.559 -0.313", "O 0.476 -2.882 -1.441", "O -2.766 -0.215 -1.330", "O -0.407 0.733 -2.389", "H -1.319 0.475 -2.114", "H -1.669 -1.013 -0.359", "H 3.528 1.958 2.635", "H 1.897 3.504 2.485", "H -3.359 -0.771 -1.862", "H 1.844 1.966 4.125", "H 1.514 1.382 -0.168", "H 0.632 -3.782 -1.111", "H 1.362 -2.500 -1.550", "H 0.437 0.665 -1.177", "H -3.345 0.408 -0.860", "H -0.395 -2.005 -0.434", "H -0.479 1.640 -2.727"], "the products' complex": ["O 1.304 0.496 -0.983", "Ga 0.741 1.862 0.238", "Cl -0.452 3.343 -0.818", "Cl 2.520 2.579 1.272", "As -1.161 -0.234 -3.093", "O -2.604 0.172 0.510", "O 2.061 -1.594 0.234", "O 0.917 -1.009 2.681", "O -0.367 0.968 1.509", "H 1.642 -0.370 -0.515", "H 0.607 0.230 -1.639", "H -1.474 -1.624 -3.621", "H -2.605 0.095 -2.746", "H -2.503 0.076 -0.452", "H 0.086 0.209 1.994", "H -2.877 -0.707 0.821", "H 3.026 -1.672 0.300", "H 1.738 -1.468 1.158", "H 0.360 -1.698 3.080", "H 1.506 -0.709 3.393", "H -1.252 0.620 1.133", "H -1.213 0.436 -4.457"]}, "run_times": ["search by a learned potential (OrbMol-v2) plus a model of solvation, 5 runs (13 to 22 atoms): 116 to 1,242 s each on 16 vCPUs (AMD EPYC, Intel Xeon).", "convergence of saddles, with the descents to their ends, by B3LYP-D4 in C-PCM water, in PySCF, 2 runs (22 atoms): 560 to 769 s each on 8 vCPUs (AMD EPYC).", "relaxation of the lowest candidates by B3LYP-D4 in C-PCM water, in PySCF, 4 runs (22 atoms): 361 to 636 s each on 8 vCPUs (AMD EPYC, Intel Xeon).", "vibrations by B3LYP-D4 in C-PCM water, in PySCF, 6 runs (22 atoms): 600 to 868 s each on 16 vCPUs (AMD EPYC, Intel Xeon).", "def2-TZVPD single points in PySCF, in four functionals in SMD water, and in ωB97M-V also in C-PCM and a vacuum, 11 runs (3 to 22 atoms): 18 to 916 s each on 4 vCPUs (AMD EPYC).", "search by a learned potential (OrbMol-v2) plus a model of solvation, 4 runs (3 to 9 atoms): 10 to 216 s each on 4 vCPUs (AMD EPYC).", "relaxation of the lowest candidates by B3LYP-D4 in C-PCM water, in PySCF, 5 runs (3 to 13 atoms): 17 to 179 s each on 4 vCPUs (AMD EPYC).", "vibrations by B3LYP-D4 in C-PCM water, in PySCF, 5 runs (3 to 13 atoms): 7 to 250 s each on 4 vCPUs (AMD EPYC, Intel Xeon)."]}